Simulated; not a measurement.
{"series": "Films of MgAlSi (space group Pnma) with diffuse faces", "what_changes": "the face and the current's direction", "about": "These values are gathered from the members' own records, and the series may have further members that aren't given here. A pair of members is compared in the methods that have both. The methods disagree on it if two put it in opposite orders, each by more than any stated margin, and it's otherwise too close to tell if one is within that margin. Signs are counted likewise. A percentage is null where the mean size is within the margin. Agreement between methods doesn't show that they're right.", "quantities": [{"quantity": "the resistivity at 10 nm and 295 K, in µΩ cm", "methods_and_checks": ["Plane-wave PAW DFT, on perfect crystals, each at its functional's own 0 K lattice. Each film or square line is a flawless single crystal at 295 K, with the bulk's bands, and with walls that are assumed to scatter every electron diffusely. Grain boundaries, liners, surface states and confinement are left out, so the narrowest widths only show that model's limit. It's solved in the relaxation-time approximation, in which each state takes the transport time of the nearest patch of the Fermi surface in the bulk's full Boltzmann solution for scattering by phonons. A mean is over 192 evenly spread orientations, as for long grains in series. This model passed its lab check on elemental metals' films. With diffuse faces the main method differed from 16 measured rises in resistivity of thin single-crystal films, of 6 elemental metals and nearly all from one laboratory, by 39% on average (12 too low), where our limit for passing is 50%, and gave about half of the one magnet's. It differed from 12 less certain values by a factor of 1.5 on average. An earlier study of this model missed a stricter limit on more films. Lines are unchecked. No compound has a firm check. The indices count a conventional cell whose a, b and c are 6.56, 4.00 and 8.01 Å."], "members": [{"member": "(001), with the current along [010]", "r²SCAN": 14.3, "PBEsol": 12.8, "RPBE": 14.2}, {"member": "(001), with the current at right angles to [010]", "r²SCAN": 64.1, "PBEsol": 49.8, "RPBE": 53.7}, {"member": "(100), with the current along [010]", "r²SCAN": 10.5, "PBEsol": 9.72, "RPBE": 10.9}, {"member": "(100), with the current at right angles to [010]", "r²SCAN": 14.1, "PBEsol": 13.4, "RPBE": 14.8}, {"member": "(010), with the current along [100]", "r²SCAN": 63.1, "PBEsol": 50.0, "RPBE": 52.9}, {"member": "(010), with the current at right angles to [100]", "r²SCAN": 19.8, "PBEsol": 18.2, "RPBE": 19.8}, {"member": "(110), with the current along [1-10]", "r²SCAN": 47.7, "PBEsol": 38.7, "RPBE": 41.8}, {"member": "(110), with the current at right angles to [1-10]", "r²SCAN": 18.5, "PBEsol": 17.1, "RPBE": 18.6}, {"member": "(101), with the current along [010]", "r²SCAN": 12.3, "PBEsol": 11.1, "RPBE": 12.4}, {"member": "(101), with the current at right angles to [010]", "r²SCAN": 29.7, "PBEsol": 25.6, "RPBE": 28.0}, {"member": "(011), with the current along [100]", "r²SCAN": 59.9, "PBEsol": 48.1, "RPBE": 51.4}, {"member": "(011), with the current at right angles to [100]", "r²SCAN": 17.0, "PBEsol": 16.0, "RPBE": 17.3}, {"member": "(111), with the current along [1-10]", "r²SCAN": 46.4, "PBEsol": 37.8, "RPBE": 40.9}, {"member": "(111), with the current at right angles to [1-10]", "r²SCAN": 19.1, "PBEsol": 17.5, "RPBE": 18.9}], "agreement": {"margin": 0.3, "all methods": {"on_each_member's_sign": {"agree": 14, "disagree": 0}, "on_each_pair's_order": {"agree": 88, "disagree": 0, "too_close_to_tell": 3}}, "PBEsol against r²SCAN": {"on_each_member's_sign": {"agree": 14, "disagree": 0}, "on_each_pair's_order": {"agree": 89, "disagree": 0, "too_close_to_tell": 2}, "mean_difference": -5.05, "mean_absolute_difference_as_percent_of_the_mean_size": 16.2, "mean_absolute_difference_in_changes_between_members_as_percent_of_their_mean_size": 24.4}, "RPBE against r²SCAN": {"on_each_member's_sign": {"agree": 14, "disagree": 0}, "on_each_pair's_order": {"agree": 89, "disagree": 0, "too_close_to_tell": 2}, "mean_difference": -2.92, "mean_absolute_difference_as_percent_of_the_mean_size": 10.1, "mean_absolute_difference_in_changes_between_members_as_percent_of_their_mean_size": 19.9}}}]}